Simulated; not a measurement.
{"formula": "La3N2", "space_group": "P-3m1", "property": "magnetic ground state among collinear orders", "method": {"name": "r²SCAN+rVV10", "program": "dft", "known_error": "On metals with no moment on V to Ni or in an f shell in our tests, it told rightly whether a magnet has a net moment or is an antiferromagnet in 4 of 7, gave moments to 7 of 18 that have no magnetic order, and made weak magnets' moments several times too large. Its competing phases and elements may have used one too. Put on one zero, their energies agreed within 0.13 meV per atom in nine of ten, but about one magnetic run in fifty ended in another state."}, "notes": ["The moments are spins alone, and a site's is that within a sphere whose radius is about 0.4 of its atom's shortest bond.", "A label such as La1 counts that element's sites, in the structure's order."], "caution": "Some of these results are doubtful; see the notes after them.", "values": {"magnetic_order": "ferromagnetic", "kind_of_order_is_decided_in_this_method": false, "net_moment_μB_per_formula_unit": 0.72, "magnetisation_T": 0.073, "site_moments_μB": {"La1": 0.04, "La2": 0.05}, "spin_polarisation_at_fermi_level_percent": -17, "list_of_orders": [{"order": "parallel spins", "energy_meV_per_magnetic_atom": 0}, {"order": "no moments", "energy_meV_per_magnetic_atom": 14.5}]}, "structure": {"cell": {"a": 3.715, "c": 9.617}, "sites": [["La", "1a", 0, 0, 0], ["La", "2d", "1/3", "2/3", 0.3018], ["N", "2d", "1/3", "2/3", 0.8284]], "relaxed_in": "r²SCAN+rVV10", "starting_structure": "a calculated one from the Open Quantum Materials Database"}, "ground_state": {"method": "r²SCAN+rVV10", "program": "dft", "energy_above_hull_meV_per_atom": 3}, "notes_on_the_results": {"notes": ["By their coarse meshes of k-points, the list's energies can be several meV off.", "The polarisation is averaged over about 0.1 eV, and is negative since it favours the minority spin.", "The magnetic order is undecided, since a rougher run with opposed spins, which are slight within the atomic spheres, ended near or below parallel spins and wasn't followed up. The values are for the lowest of the other states. The pairs that N bridges at over 140° are La–N–La at 5.18 Å (173°). DFT often gives a metal weak moments that the real one lacks, so this one's may not be real.", "No state is clearly lower than this one, of those found from eight collinear starts. The list's distances and energies, per La, are from rougher runs with fewer k-points, on the structure relaxed from parallel spins. With the two compared states relaxed and with the full k-points, the best other state lies 11.0 meV per La higher. Most of the moment lies outside the spheres of the atoms that count as magnetic, so these energies aren't couplings between those atoms' spins. One rougher run, whose opposed spins are slight within the atomic spheres, ended 2.4 meV per La above parallel spins, and isn't counted among the other states. So parallel spins may lead by less or not at all."]}}